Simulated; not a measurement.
{"formula": "Na2Sb5O3(SCN)2F9", "space_group": "P-1", "property": "spin–orbit splittings at the band edges", "method": {"name": "r²SCAN with spin–orbit coupling", "program": "dft", "known_error": "In our tests on 11 semiconductors with no atom heavier than tellurium, r²SCAN's split-off energies were typically 5% under the measured ones (in Carrier and Wei, arXiv:cond-mat/0403409), while its gaps are usually too narrow, and its spin splittings have had only one test against measurement (Sakano et al., arXiv:1205.3005)."}, "notes": ["The bands, and so the gap, were made self-consistent with spin–orbit coupling, with no atom moved.", "The crystal has an inversion, which with time reversal keeps every level twofold, so no band's spins are split.", "Coordinates of k are in the reciprocal axes of the conventional cell.", "The remaining notes are on the crystal's structure and ground state.", "The gap in r²SCAN+rVV10 is typically 20 to 30% too narrow, by our tests."], "structure": {"cell": {"a": 6.926, "b": 9.351, "c": 13.028, "alpha": 74.77, "beta": 79.04, "gamma": 82.22}, "sites": [["Na", "2i", 0.1129, 0.2783, 0.0329], ["Na", "2i", 0.3287, 0.8536, 0.0777], ["Sb", "2i", 0.0339, 0.4325, 0.7655], ["Sb", "2i", 0.2273, 0.0785, 0.2945], ["Sb", "2i", 0.295, 0.0458, 0.7733], ["Sb", "2i", 0.4446, 0.6419, 0.882], ["Sb", "2i", 0.4528, 0.6566, 0.3576], ["C", "2i", 0.0426, 0.286, 0.5458], ["C", "2i", 0.2618, 0.7361, 0.6243], ["O", "2i", 0.2732, 0.2998, 0.7311], ["O", "2i", 0.4419, 0.8779, 0.3052], ["O", "2i", 0.5056, 0.8598, 0.7728], ["N", "2i", 0.0994, 0.7282, 0.3868], ["N", "2i", 0.2661, 0.6069, 0.6669], ["S", "2i", 0.2631, 0.9104, 0.566], ["S", "2i", 0.2452, 0.3019, 0.46], ["F", "2i", 0.0275, 0.7594, 0.1196], ["F", "2i", 0.1298, 0.4766, 0.8858], ["F", "2i", 0.1494, 0.2889, 0.205], ["F", "2i", 0.1809, 0.0298, 0.162], ["F", "2i", 0.1983, 0.7801, 0.9029], ["F", "2i", 0.3059, 0.5367, 0.0344], ["F", "2i", 0.3633, 0.0523, 0.913], ["F", "2i", 0.3832, 0.6435, 0.222], ["F", "2i", 0.4473, 0.2642, 0.0246]], "relaxed_in": "r²SCAN+rVV10", "starting_structure": "a calculated one from the Materials Project"}, "values": {"r²SCAN_gap_without_the_coupling_eV": 3.43, "r²SCAN_gap_with_the_coupling_eV": 3.38, "valence_top_at": "near k = (−0.21, 0.25, 0.42)", "conduction_bottom_at": "near k = (0.23, 0.42, 0.08)", "valence_spin_splitting_meV": 0, "valence_spin_splitting_coefficient_α_eV_Å": 0, "conduction_spin_splitting_meV": 0, "conduction_spin_splitting_coefficient_α_eV_Å": 0}, "ground_state": {"method": "r²SCAN+rVV10", "program": "dft", "energy_above_hull_meV_per_atom": 78, "magnetic_order": "none"}, "notes_on_the_results": {"notes": ["Without the coupling, neither edge is a threefold level that lies clear of the other bands, so no split-off energy is given."]}, "run_times": {"this_property": ["r²SCAN single point, 2 runs (50 atoms): 10 s (18 k-points) and 26 s (60 k-points) on 16 vCPUs (AMD EPYC).", "r²SCAN single point with band energies, 3 runs (50 atoms, 18 k-points): from 28 s (bands at 60 k-points) to 44 s (bands at 84 k-points) on 16 vCPUs (AMD EPYC), summing to 1.7 min.", "r²SCAN+SOC single point with band energies (50 atoms, 18 k-points, with a search for the band edges over many further k-points): 49 s on 16 vCPUs (AMD EPYC).", "Together these used 49 vCPU-minutes."]}}